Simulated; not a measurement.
{"formula": "Fe3Ir", "space_group": "P4/mmm", "property": "surface energy and work function", "of": {"face": "(1 0 0)", "terminations": ["2 Fe, with FeIr at 2.08 Å beneath it as cut", "FeIr, with 2 Fe at 2.09 Å beneath it as cut"]}, "method": {"name": "r²SCAN on a slab", "program": "dft", "known_error": "In our r²SCAN tests on four faces of Fe and Ni, work functions were 0.25 to 1.0 eV too low, and Fe's mean surface energy matched measurement; other magnets' are untested."}, "notes": ["The slab was started in the crystal's magnetic order, and no other was tried at the face.", "The surface stress is rough: in our test on one face of a metal, it went from 0.8 to 1.9 N/m with the mesh and the thickness.", "The moments are sizes, for each element's outermost atoms, however deep those lie. Each is within a sphere whose radius is about 0.4 of its atom's shortest bond, so a change in that bond at the face changes the value by that alone.", "The cut breaks 32.7 Fe–Fe (2.55 to 2.95 Å) and 32.7 Fe–Ir (2.55 to 2.95 Å) bonds per nm², for the two new faces together.", "The slab's two sides differ, so its energy and stress are their means, and any pair of numbers is in the order of the terminations.", "The slab is bare and stoichiometric. A learned potential (PET-OMat) chose its cut and starting positions, from which r²SCAN relaxed it, with its middle held. A reconstruction may have been missed, and no other thickness was tried.", "The values leave out spin–orbit coupling.", "The remaining notes are on the crystal's structure and ground state.", "The magnetic orders were compared without spin–orbit coupling, which is strong on Ir, and can change which is lowest.", "r²SCAN can give a metal moments that are too large, or that the real one lacks, and can choose the wrong order."], "values": {"mean_surface_energy_J_per_m2": 2.53, "work_function_eV": [4.72, 5.05], "mean_tensile_surface_stress_averaged_over_directions_N_per_m": 2.5, "outer_atoms_move_out_from_slab_middle_A": [{"Fe": -0.03}, {"Fe": 0.05, "Ir": -0.07}], "moment_within_spheres_of_topmost_atoms_μB": [{"Fe": 3.09, "Ir": 0.81}, {"Fe": 3.24, "Ir": 0.76}], "their_moment_within_spheres_in_the_crystal_μB": [{"Fe": 3.0, "Ir": 0.81}, {"Fe": 3.08, "Ir": 0.81}]}, "structure": {"cell": {"a": 4.17, "c": 2.93}, "sites": [["Fe", "1a", 0, 0, 0], ["Fe", "2e", 0, 0.5, 0.5], ["Ir", "1c", 0.5, 0.5, 0]], "relaxed_in": "r²SCAN", "starting_structure": "a calculated one from the Alexandria database", "slab": {"atoms": 12, "thickness_A": 12.5, "surface_cell": {"a": 2.93, "b": 4.17, "gamma": 90.0}}}, "ground_state": {"method": "r²SCAN", "program": "dft", "energy_above_hull_meV_per_atom": 0, "magnetic_order": "ferromagnetic"}, "run_times": {"this_property": ["The learned potential PET-OMat, first guess at the structure, which DFT may not use (4 atoms): 10 s on 4 vCPUs (AMD EPYC).", "The learned potential PET-OMat, screening and relaxations of candidate slabs, 3 runs (at most 96 atoms): from 28 s (1 face) to 1.9 min (13 faces) on 16 vCPUs, summing to 3.0 min.", "r²SCAN relaxation in a fixed cell, 5 runs (spin-polarised, cell with vacuum): from 38 s (12 atoms, 117 k-points, 4 steps) to 3.7 min (32 atoms, 52 k-points, 5 steps) on 16 vCPUs (Intel Xeon), summing to 8.7 min.", "r²SCAN single point, 7 runs (spin-polarised): from 32 s (8 atoms, 2,093 k-points) to 3.0 min (32 atoms, 91 k-points, cell with vacuum) on 16 vCPUs (Intel Xeon), summing to 9.7 min.", "r²SCAN single point, 3 runs (4 atoms, spin-polarised): from 23 s (3,887 k-points) to 72 s (4,180 k-points) on 4 vCPUs (Intel Xeon), summing to 2.3 min.", "Together these used 5.9 vCPU-hours.", "These runs were for 5 cuts of its faces together."]}}